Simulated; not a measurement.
{"formula": "Y2VNi9", "space_group": "P4/mmm", "property": "optical response and colour of a metal", "method": {"name": "r²SCAN", "program": "dft", "known_error": "In our tests on 21 metals, its reflectance near 633 nm missed the measured one by 4 percentage points in the median, but by 19 to 28 in copper, TiN and AuAl₂, and in an earlier test by 38 in VN."}, "notes": ["The spectrum is that of independent particles, without local fields or spin–orbit coupling. The free electrons' damping isn't calculated, but taken as 0.1 eV. The transitions between bands are smeared by 0.1 eV, and their lifetimes, which would smooth peaks and dips, are left out.", "A reflectance is a flat surface's at normal incidence, and the colour is that of its mirror reflection in daylight. They and ε are means over polarisations. The film is free-standing and has that mean ε, and the sunlight is AM1.5G. The sphere is far smaller than the wavelength, and a value for a range is a mean over photon energy. The dip is the lowest clear local minimum from 390 to 750 nm, and its place is only rough.", "The lowest plasmon is taken as the first energy at which ε₁ rises through zero with an ε₂ under 2, or under 5 if that zero is sharp. The strongest peak of energy loss can lie far higher. Over 8 eV ε₁ often grazes zero, so the plasmon can be many eV wide, and another zero could have counted. Its energy hasn't been tested against measurement."], "values": {"unscreened_plasma_energy_of_free_electrons_eV": 2.7, "least_unscreened_plasma_energy_over_polarisations_eV": 2.53, "polarisation_of_plasmon_and_onset": "none, as they are those of the mean ε", "lowest_plasmon_eV": 14.46, "interband_onset_eV": null, "reflectance_percent": {"450 nm": 61, "550 nm": 62, "633 nm": 59, "650 nm": 58}, "permittivity_at_633_nm": {"ε1": 9.5, "ε2": 35}, "dip_in_reflectance": {"wavelength_nm": 700, "reflectance_percent": 56}, "interband_ε2": {"0.5 eV": 14, "0.75 eV": 30, "1 eV": 41, "1.25 eV": 51, "1.5 eV": 41, "2 eV": 35, "3 eV": 21, "5 eV": 6.7}, "colour_CIELAB": {"L*": 83, "a*": -2, "b*": 1, "C*": 2}, "sunlight_absorbed_by_an_opaque_piece_percent": 39, "daylight_through_a_10_nm_film_percent": 12, "width_of_hyperbolic_range_eV": 0.0, "absorption_of_a_small_sphere_in_water_um2_per_um3": {"400 to 700 nm": 9.6, "700 to 1350 nm": 3.0}, "mean_interband_ε2_from_800_to_2500_nm": 38}, "structure": {"cell": {"a": 3.726, "c": 11.131}, "sites": [["Y", "2g", 0, 0, 0.3261], ["V", "1a", 0, 0, 0], ["Ni", "1c", 0.5, 0.5, 0], ["Ni", "2e", 0, 0.5, 0.5], ["Ni", "2h", 0.5, 0.5, 0.3194], ["Ni", "4i", 0, 0.5, 0.1418]], "relaxed_in": "r²SCAN", "starting_structure": "a guess, made by putting other elements into a known structure and scaling its cell"}, "ground_state": {"method": "r²SCAN", "program": "dft", "energy_above_hull_meV_per_atom": 136, "magnetic_order": "none"}, "notes_on_the_results": {"notes": ["The free electrons' plasma energy is 2.70 eV (2.8 across c and 2.5 along c). The mean ε₁ first rises through zero at 0.40 eV, but with an ε₂ of 26 that is too damped to count as a plasmon. The lowest zero that is sharp, or has little loss, is the plasmon at 14.46 eV.", "Up to 8 eV, the mean ε₂ of the transitions between bands has local peaks of 51 at 1.3 eV and 36 at 2.1 eV. It is already over 1 at 0.3 eV, the lowest energy that is looked at, so no onset is given. A clear window, in which it stays under 1 just above the plasmon, is looked for only where the plasmon lies under 5 eV.", "The absorption of a small sphere of it in water has no strong, clear peak between 0.5 and 5 eV, but rises to 79 μm² per μm³ by 5 eV. The sphere's plasmon needs ε₁ near −3.5 and a small ε₂.", "From 1.51 eV to 1.60 eV, ε₁ is negative for one polarisation and positive for another, and that is the widest of several such stretches. But to count as hyperbolic it has to be larger in size than ε₂ in both, and no such range is 0.05 eV wide. Within that stretch it comes nearest at 1.56 eV, where ε is −1.4 + 37i across c and 10 + 36i along c."]}, "run_times": {"this_property": ["r²SCAN single point with independent-particle optics (12 atoms, 384 k-points, 192-point k-mesh for the optics, 209 bands, k·p interpolation between the k-points): 4.4 min on 4 vCPUs (Intel Xeon)."]}}